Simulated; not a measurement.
{"material": "amorphous Sn₀.₈Dy₀.₂O₁.₉ on GaN", "family": "amorphous insulators on GaN and silicon carbide", "design": {"channel": "GaN", "host": "Sn", "guest": "Dy", "share": 0.2, "nitrogen": 0}, "what": "one cell of amorphous Sn₀.₈Dy₀.₂O₁.₉", "formula": "Dy8Sn32O76", "method": "Quenched from the melt with the learned potential PET-MAD, which also gave the vibrations, and relaxed with its cell in r²SCAN (our DFT code). The gap with vibrations is from one snapshot, so its difference from the gap at rest is noisy. A gap is at Γ. It passes over one filled level for every 20 anions, and up to as many empty ones that are spread over fewer than ten atoms. The optical permittivity is from r²SCAN in VASP.", "check_against_measurements": {"summary": "Barriers for holes were compared with 18 photoemission values from three groups, mostly of simple oxides on GaN. A change of insulator within one group's values was 0.63 eV off, against 1.03 eV for predicting no change, but among the metal oxides alone it was hardly better than predicting no change. Barriers for electrons failed the same check (1.6 eV off, no better than no change), and oxynitrides, the interface's own dipole and the other properties are unchecked.", "properties": {"barrier for holes": {"bar": "missed, with an error in a change of 0.63 eV, where 0.5 was allowed and predicting no change gives 1.03", "least_change_taken_as_resolved": "0.65 eV"}}, "failed": {"barrier for electrons": "an error in a change of 1.63 eV, against a bar of 0.50 and 1.60 for predicting no change"}}, "known_limit": "Against 12 measured cases on GaN and SiC, ten of this method's conduction edges were within about 0.8 eV, as often high as low. MgO's was about 3 eV too low, and that of an oxide of Al and Ti 1.5 eV too high. So a change in the barrier for electrons between insulators was no better than predicting none. Where our DFT code holds a lanthanide's 4f shell in the core, it uses pslibrary's PAW files with an added f projector. That projector was set by agreement with VASP, so a repeat in VASP isn't wholly independent.", "caveats": ["The learned potential treated Dy as Y. DFT has Dy with its 4f shell in the core, so the edges leave out any 4f levels.", "By our own rule, a cell is partly crystallised if its cations' strongest Bragg peak is over half a perfect crystal's. Glassy ones have 0.15 to 0.4 of it, and some lie between.", "The hybrid's gaps of these glasses can miss those of real films by about 2 eV either way. Silica's is 9.9 eV against a measured 8.9 (Afanas'ev and Stesmans, 2000), and MgO's barriers on GaN are 2.3 eV for holes and 0.1 for electrons, against a measured 1.2 and 2.8 (Supardan and colleagues, 2019)."], "quench_ps": 14.7, "partly_crystallised": false, "density_g_cm3": 6.841, "optical_permittivity_zz": 4.138, "gap_ev": {"r2scan": 1.712, "hse06": 2.709, "dielectric_dependent_pbe0": 3.363, "dielectric_dependent_pbe0_with_vibrations": 3.26}, "cations": {"Dy": {"anions_around": 7.125, "median_bond_angstrom": 2.323}, "Sn": {"anions_around": 5.781, "median_bond_angstrom": 2.062}}, "largest_force_left_ev_angstrom": 0.036, "structure_from_learned_potential": {"lattice_angstrom": [[11.533, 0.0, 0.0], [0.0, 11.533, 0.0], [0.0, 0.0, 11.533]], "sites_fractional": [["O", 0.7769, 0.7671, 0.7911], ["Sn", 0.6017, 0.2878, 0.6711], ["O", 0.6777, 0.2318, 0.8187], ["Sn", 0.2855, 0.1142, 0.604], ["Sn", 0.0952, 0.9636, 0.4012], ["O", 0.2289, 0.8107, 0.0471], ["O", 0.3531, 0.5169, 0.7124], ["Sn", 0.195, 0.2722, 0.3554], ["Dy", 0.4824, 0.1956, 0.1481], ["O", 0.5774, 0.6606, 0.7342], ["O", 0.1534, 0.4396, 0.3136], ["O", 0.8166, 0.7632, 0.3681], ["O", 0.9325, 0.0235, 0.4083], ["O", 0.2751, 0.1847, 0.9218], ["Sn", 0.6145, 0.889, 0.175], ["O", 0.3553, 0.3449, 0.3907], ["O", 0.5954, 0.0537, 0.1148], ["Sn", 0.3584, 0.4322, 0.5543], ["O", 0.9559, 0.382, 0.5192], ["O", 0.9558, 0.4147, 0.172], ["O", 0.5724, 0.7334, 0.2594], ["Sn", 0.9529, 0.7042, 0.2642], ["O", 0.4816, 0.3738, 0.8808], ["Sn", 0.872, 0.1926, 0.4389], ["O", 0.0531, 0.0766, 0.048], ["O", 0.9456, 0.7962, 0.1066], ["Sn", 0.553, 0.0892, 0.4456], ["Dy", 0.1771, 0.8648, 0.7171], ["O", 0.4782, 0.8466, 0.8386], ["Sn", 0.9797, 0.4259, 0.8768], ["O", 0.784, 0.9492, 0.2317], ["Dy", 0.3547, 0.9697, 0.9493], ["Sn", 0.6507, 0.3615, 0.4092], ["O", 0.5592, 0.8829, 0.6058], ["O", 0.8245, 0.4316, 0.9549], ["Sn", 0.8664, 0.0149, 0.707], ["O", 0.7382, 0.296, 0.5515], ["O", 0.3587, 0.5866, 0.1589], ["O", 0.4562, 0.8549, 0.0979], ["O", 0.2784, 0.4432, 0.9632], ["Sn", 0.3092, 0.3285, 0.8336], ["O", 0.0567, 0.7977, 0.3851], ["Sn", 0.5326, 0.9881, 0.7391], ["O", 0.945, 0.1129, 0.8215], ["Sn", 0.048, 0.2783, 0.6431], ["O", 0.681, 0.4398, 0.7295], ["Sn", 0.8232, 0.4626, 0.6157], ["Sn", 0.7821, 0.9293, 0.4058], ["O", 0.5138, 0.0754, 0.8934], ["O", 0.1501, 0.392, 0.7587], ["O", 0.6112, 0.6968, 0.4893], ["O", 0.4352, 0.3812, 0.1462], ["Sn", 0.9396, 0.7267, 0.7285], ["Sn", 0.179, 0.0853, 0.1645], ["O", 0.2017, 0.0929, 0.3403], ["O", 0.3804, 0.5727, 0.4305], ["O", 0.1015, 0.6446, 0.1801], ["O", 0.8295, 0.0801, 0.0221], ["O", 0.1817, 0.9725, 0.8734], ["Sn", 0.4379, 0.497, 0.009], ["O", 0.3413, 0.0598, 0.122], ["O", 0.7848, 0.8994, 0.5783], ["O", 0.3556, 0.0072, 0.7209], ["O", 0.9308, 0.1491, 0.596], ["O", 0.989, 0.5874, 0.3909], ["O", 0.3397, 0.7555, 0.609], ["O", 0.5303, 0.3862, 0.5407], ["O", 0.621, 0.5189, 0.0128], ["O", 0.1928, 0.4941, 0.5512], ["Sn", 0.4087, 0.6906, 0.7602], ["Sn", 0.0834, 0.7166, 0.0152], ["Sn", 0.6765, 0.1003, 0.9554], ["O", 0.829, 0.6395, 0.6159], ["O", 0.6985, 0.8407, 0.0357], ["O", 0.209, 0.257, 0.1808], ["O", 0.0142, 0.2481, 0.3501], ["O", 0.5567, 0.2262, 0.3345], ["O", 0.799, 0.3157, 0.3216], ["Dy", 0.4527, 0.7989, 0.4605], ["Sn", 0.9159, 0.9696, 0.1149], ["Sn", 0.3365, 0.7595, 0.1699], ["Sn", 0.6911, 0.6378, 0.347], ["O", 0.0623, 0.9646, 0.2246], ["O", 0.3737, 0.28, 0.6711], ["O", 0.0304, 0.7804, 0.8675], ["O", 0.5868, 0.937, 0.3617], ["O", 0.8082, 0.593, 0.2224], ["O", 0.0634, 0.3005, 0.9585], ["O", 0.5934, 0.4822, 0.2925], ["O", 0.9112, 0.3501, 0.7322], ["O", 0.7103, 0.0063, 0.7928], ["O", 0.4465, 0.6474, 0.9308], ["O", 0.0961, 0.7021, 0.6206], ["Sn", 0.6864, 0.7548, 0.6361], ["Dy", 0.6307, 0.7188, 0.9214], ["Dy", 0.1723, 0.6509, 0.4372], ["Sn", 0.1028, 0.1299, 0.8891], ["O", 0.1545, 0.1642, 0.7209], ["O", 0.2383, 0.6935, 0.8129], ["O", 0.6493, 0.2699, 0.0445], ["O", 0.5636, 0.1271, 0.6204], ["O", 0.9918, 0.5567, 0.7551], ["O", 0.9839, 0.8925, 0.6822], ["O", 0.3894, 0.0572, 0.4727], ["Sn", 0.169, 0.5665, 0.712], ["Dy", 0.1378, 0.4283, 0.1067], ["O", 0.057, 0.5467, 0.9777], ["O", 0.1862, 0.2476, 0.5274], ["Dy", 0.7724, 0.4223, 0.1405], ["Sn", 0.4147, 0.4801, 0.2884], ["Sn", 0.6631, 0.3843, 0.9024], ["Sn", 0.9741, 0.4243, 0.343], ["O", 0.1768, 0.9778, 0.5525], ["O", 0.7279, 0.0948, 0.4398], ["O", 0.7495, 0.5017, 0.4548], ["O", 0.3022, 0.7829, 0.3347]]}, "structure_after_r2scan": {"lattice_angstrom": [[11.39, -0.341, 0.07], [-0.341, 11.496, -0.031], [0.07, -0.031, 11.717]], "sites_fractional": [["O", 0.781, 0.7729, 0.7901], ["Sn", 0.5988, 0.2871, 0.6707], ["O", 0.671, 0.2331, 0.8177], ["Sn", 0.2833, 0.123, 0.6015], ["Sn", 0.0857, 0.9705, 0.4022], ["O", 0.2264, 0.8141, 0.0418], ["O", 0.3533, 0.5104, 0.7172], ["Sn", 0.1944, 0.2736, 0.3541], ["Dy", 0.4838, 0.1947, 0.1539], ["O", 0.5772, 0.6596, 0.7379], ["O", 0.1603, 0.4414, 0.3123], ["O", 0.8313, 0.7695, 0.3688], ["O", 0.9258, 0.0257, 0.4176], ["O", 0.2741, 0.1985, 0.9157], ["Sn", 0.6039, 0.8836, 0.1767], ["O", 0.3585, 0.3486, 0.389], ["O", 0.5809, 0.0454, 0.1082], ["Sn", 0.363, 0.4337, 0.5535], ["O", 0.9611, 0.3857, 0.5213], ["O", 0.9599, 0.4167, 0.1733], ["O", 0.5852, 0.7287, 0.2665], ["Sn", 0.966, 0.7094, 0.2645], ["O", 0.4832, 0.3808, 0.8833], ["Sn", 0.8678, 0.1953, 0.4458], ["O", 0.0518, 0.0563, 0.0364], ["O", 0.9465, 0.7895, 0.1059], ["Sn", 0.5463, 0.0893, 0.4447], ["Dy", 0.1869, 0.8715, 0.7119], ["O", 0.4673, 0.8468, 0.8365], ["Sn", 0.9817, 0.419, 0.8763], ["O", 0.7706, 0.9478, 0.2346], ["Dy", 0.3575, 0.9577, 0.9655], ["Sn", 0.6538, 0.3635, 0.41], ["O", 0.556, 0.8726, 0.6094], ["O", 0.8267, 0.4277, 0.9566], ["Sn", 0.8673, 0.0091, 0.7075], ["O", 0.7378, 0.2961, 0.5512], ["O", 0.3567, 0.5811, 0.1615], ["O", 0.4401, 0.8434, 0.1168], ["O", 0.2802, 0.4502, 0.9628], ["Sn", 0.3107, 0.3427, 0.8295], ["O", 0.0746, 0.8019, 0.3769], ["Sn", 0.5278, 0.9856, 0.7353], ["O", 0.9457, 0.1047, 0.825], ["Sn", 0.048, 0.279, 0.6436], ["O", 0.6856, 0.4401, 0.7299], ["Sn", 0.8302, 0.4627, 0.6173], ["Sn", 0.7729, 0.9276, 0.4059], ["O", 0.5089, 0.0703, 0.8889], ["O", 0.146, 0.3942, 0.7598], ["O", 0.6247, 0.6938, 0.49], ["O", 0.4415, 0.3826, 0.1466], ["Sn", 0.9425, 0.7267, 0.7278], ["Sn", 0.1652, 0.0856, 0.1614], ["O", 0.1958, 0.0952, 0.3338], ["O", 0.3957, 0.5727, 0.4336], ["O", 0.1207, 0.6578, 0.175], ["O", 0.8219, 0.0848, 0.029], ["O", 0.1949, 0.9743, 0.8686], ["Sn", 0.4429, 0.4992, 0.0139], ["O", 0.3306, 0.0653, 0.121], ["O", 0.7841, 0.9003, 0.5769], ["O", 0.3553, 0.0022, 0.6952], ["O", 0.9249, 0.1498, 0.5993], ["O", 0.999, 0.5901, 0.3852], ["O", 0.3369, 0.7366, 0.6075], ["O", 0.5344, 0.3868, 0.541], ["O", 0.6298, 0.5245, 0.0108], ["O", 0.1981, 0.4949, 0.5529], ["Sn", 0.4083, 0.6888, 0.7648], ["Sn", 0.0799, 0.7163, 0.0064], ["Sn", 0.6716, 0.1002, 0.9532], ["O", 0.8297, 0.6396, 0.6199], ["O", 0.701, 0.8454, 0.0393], ["O", 0.1977, 0.2577, 0.18], ["O", 0.012, 0.249, 0.354], ["O", 0.5625, 0.2252, 0.3312], ["O", 0.8033, 0.3182, 0.325], ["Dy", 0.4611, 0.7764, 0.4599], ["Sn", 0.8968, 0.9595, 0.1072], ["Sn", 0.3025, 0.7456, 0.1759], ["Sn", 0.7041, 0.637, 0.3488], ["O", 0.035, 0.9731, 0.2274], ["O", 0.3771, 0.2836, 0.6715], ["O", 0.0257, 0.7835, 0.8674], ["O", 0.5709, 0.9337, 0.3681], ["O", 0.8195, 0.5939, 0.2239], ["O", 0.061, 0.2982, 0.9604], ["O", 0.6001, 0.4822, 0.2948], ["O", 0.9097, 0.3451, 0.732], ["O", 0.7071, 0.0055, 0.7915], ["O", 0.4518, 0.6478, 0.9325], ["O", 0.0954, 0.7026, 0.6212], ["Sn", 0.6881, 0.7543, 0.6385], ["Dy", 0.6406, 0.7156, 0.9212], ["Dy", 0.1783, 0.6566, 0.4486], ["Sn", 0.1082, 0.1253, 0.8858], ["O", 0.1514, 0.1642, 0.7167], ["O", 0.2354, 0.6921, 0.814], ["O", 0.6455, 0.2684, 0.0428], ["O", 0.5636, 0.1237, 0.6182], ["O", 0.9883, 0.5553, 0.7573], ["O", 0.9884, 0.8935, 0.6812], ["O", 0.3798, 0.103, 0.4609], ["Sn", 0.1679, 0.5682, 0.7081], ["Dy", 0.1423, 0.4257, 0.1038], ["O", 0.0567, 0.5453, 0.9797], ["O", 0.1846, 0.2543, 0.5259], ["Dy", 0.7766, 0.4222, 0.1403], ["Sn", 0.4194, 0.4832, 0.2877], ["Sn", 0.6625, 0.3846, 0.9026], ["Sn", 0.9777, 0.4243, 0.3424], ["O", 0.1736, 0.9818, 0.5477], ["O", 0.7224, 0.0923, 0.4375], ["O", 0.7595, 0.5037, 0.4561], ["O", 0.3084, 0.769, 0.3408]]}, "run_times": ["r²SCAN and HSE06 on the channel's crystal in our DFT code (4 atoms): 11 s on 16 vCPUs (Intel Xeon).", "melt, quench and vibrations of the glass with PET-MAD, 6 runs (116 atoms): 2,142 to 3,039 s each on 4 vCPUs (AMD EPYC).", "r²SCAN relaxation of the glass in our DFT code, 6 runs (116 atoms): 229 to 1,131 s each on 16 vCPUs (AMD EPYC, Intel Xeon).", "levels of the glass in our DFT code, once with HSE06 and twice with dielectric-dependent PBE0, 6 runs (116 atoms): 370 to 496 s each on 16 vCPUs (AMD EPYC).", "melt and quench of the insulator on the channel with PET-MAD, 10 runs (293 atoms): 762 to 4,343 s each on 16 vCPUs (AMD EPYC, Intel Xeon).", "r²SCAN relaxation of the stack in our DFT code, 10 runs (383 atoms): 339 to 1,789 s each on 16 vCPUs (AMD EPYC, Intel Xeon)."]}